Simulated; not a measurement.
{"formula": "SrAg2SnSe4", "space_group": "I222", "property": "Seebeck coefficient against doping and temperature", "of": {"carriers": "holes"}, "method": {"name": "Boltzmann equation at a constant relaxation time, on r²SCAN's bands with spin–orbit coupling and without rVV10", "program": "The DFT code and BoltzTraP2 26.3.1", "known_error": "In our tests on 18 doped crystals with gaps under 1 eV in r²SCAN, it missed 76 measured coefficients by 24 μV/K in the median, and nine in ten by under 100."}, "notes": ["BoltzTraP2 interpolated the bands from 146 k-points that symmetry leaves distinct, and misses further points near the edges by about 1 meV.", "Each mass is that of one parabolic band with as many holes and the same conductivity or Seebeck coefficient. Those are of the holes alone, and count the undoped crystal's own among them.", "The values without an axis are for grains of all orientations side by side.", "While one sign of carrier conducts, the coefficient depends on how the relaxation time changes with energy, and not on its length. The second set of values has scattering in proportion to the density of states, which in doped crystals missed measurements by more, nearly always falling short, and sometimes had the wrong sign.", "The highest power factor is sought among the dopings of 10¹⁷ to 10²¹ per cm³ that give the coefficient the carriers' own sign, and leave the Fermi level within 0.5 eV of the gap.", "Doping only moves the Fermi level in the static crystal's bands, which is crude at 10²¹ per cm³. Phonon drag and polarons are left out, and whether the crystal can be so doped or so heated isn't calculated.", "The remaining notes are on the crystal's structure and ground state.", "r²SCAN+rVV10 puts Cu's and Ag's filled d levels too high, so such a compound's gap is typically 0.6 to 1.1 eV too narrow, and can close."], "caution": "Some of these results are doubtful; see the notes after them.", "structure": {"cell": {"a": 7.175, "b": 7.374, "c": 8.004}, "sites": [["Ag", "4i", 0, 0, 0.316], ["Sr", "2b", 0.5, 0, 0], ["Sn", "2d", 0, 0.5, 0], ["Se", "8k", 0.2046, 0.2999, 0.1806]], "relaxed_in": "r²SCAN+rVV10", "starting_structure": "a calculated one, made by putting other elements into a structure from the Materials Project or the Crystallography Open Database and relaxing it with the learned potential PET-OMat"}, "values": {"net_doping_per_cm3": [1e+18, 1e+19, 1e+20, 1e+21], "seebeck_coefficient_microvolt_per_K": {"300 K": [356, 185, 56, null], "600 K": [52, 235, 106, null], "900 K": [23, 134, 144, null]}, "seebeck_coefficient_with_scattering_by_density_of_states_microvolt_per_K": {"300 K": [296, 139, 31, null], "600 K": [-26, 169, 65, null], "900 K": [-16, 67, 92, null]}, "seebeck_coefficient_by_axis_microvolt_per_K": {"a": {"300 K": [352, 184, 56, null], "600 K": [2, 226, 106, null], "900 K": [-23, 99, 143, null]}, "b": {"300 K": [362, 185, 56, null], "600 K": [143, 248, 106, null], "900 K": [114, 192, 144, null]}, "c": {"300 K": [348, 184, 57, null], "600 K": [-28, 220, 108, null], "900 K": [-54, 75, 146, null]}}, "conductivity_over_relaxation_time_1e18_per_ohm_m_s": {"300 K": [0.082, 0.79, 7.1, null], "600 K": [0.34, 0.8, 6.9, null], "900 K": [1.1, 1.3, 6.6, null]}, "conductivity_over_relaxation_time_by_axis_1e18_per_ohm_m_s": {"a": {"300 K": [0.099, 0.95, 8.5, null], "600 K": [0.46, 0.98, 8.2, null], "900 K": [1.6, 1.7, 8.0, null]}, "b": {"300 K": [0.11, 1.1, 9.9, null], "600 K": [0.4, 1.1, 9.6, null], "900 K": [1.3, 1.7, 9.2, null]}, "c": {"300 K": [0.033, 0.31, 2.8, null], "600 K": [0.16, 0.33, 2.7, null], "900 K": [0.57, 0.6, 2.7, null]}}, "undoped_seebeck_coefficient_microvolt_per_K": {"300 K": -47, "600 K": -21, "900 K": 8}, "undoped_seebeck_coefficient_with_scattering_by_density_of_states_microvolt_per_K": {"300 K": -146, "600 K": -79, "900 K": -26}, "undoped_seebeck_coefficient_by_axis_microvolt_per_K": {"a": {"300 K": -108, "600 K": -70, "900 K": -39}, "b": {"300 K": 78, "600 K": 78, "900 K": 101}, "c": {"300 K": -150, "600 K": -98, "900 K": -69}}, "undoped_conductivity_over_relaxation_time_1e18_per_ohm_m_s": {"300 K": 0.019, "600 K": 0.34, "900 K": 1.1}, "undoped_conductivity_over_relaxation_time_by_axis_1e18_per_ohm_m_s": {"a": {"300 K": 0.026, "600 K": 0.47, "900 K": 1.6}, "b": {"300 K": 0.021, "600 K": 0.37, "900 K": 1.3}, "c": {"300 K": 0.0095, "600 K": 0.17, "900 K": 0.57}}, "undoped_carriers_of_each_sign_per_cm3": {"300 K": 1e+17, "600 K": 2e+18, "900 K": 8.2e+18}, "fermi_level_below_the_valence_band_top_eV": {"300 K": [-0.05, 0.03, 0.18, null], "600 K": [-0.1, -0.02, 0.17, null], "900 K": [-0.1, -0.06, 0.15, null]}, "conductivity_mass_in_electron_masses": {"300 K": [0.35, 0.36, 0.4, null], "600 K": [0.38, 0.38, 0.41, null], "900 K": [0.4, 0.4, 0.43, null]}, "seebeck_mass_in_electron_masses": {"300 K": [0.39, 0.39, 0.41, null], "600 K": [0.4, 0.4, 0.42, null], "900 K": [0.41, 0.41, 0.42, null]}, "highest_power_factor_over_relaxation_time_1e10_W_per_m_K2_s": {"300 K": 2.9, "600 K": 7.9, "900 K": 14}, "doping_at_that_power_factor_per_cm3": {"300 K": 2e+19, "600 K": 7e+19, "900 K": 1e+20}, "seebeck_coefficient_at_that_power_factor_microvolt_per_K": {"300 K": 129, "600 K": 131, "900 K": 126}, "gap_of_these_bands_eV": 0.2}, "ground_state": {"method": "r²SCAN+rVV10", "program": "dft", "energy_above_hull_meV_per_atom": 10, "magnetic_order": "none"}, "notes_on_the_results": {"notes": ["The undoped crystal's own electrons and holes change the coefficient by 10 μV/K or more up to 10¹⁸ per cm³ at 300 K, up to 10¹⁹ at 600 K and up to 10¹⁹ at 900 K, and the second set's often at heavier doping and lower temperature too. Those values hang on the gap, and on giving electrons and holes the same relaxation time. r²SCAN usually makes a gap too narrow. HSE06 gives these bands a gap of 0.62 eV.", "The bands have a gap of 0.20 eV, against a gap of 0.20 eV without spin–orbit coupling.", "Within 0.3 eV of their top, the valence bands have maxima at the zone-boundary point k = (0, 0, 1) (one valley). Here k is in the reciprocal axes of the conventional cell. Valleys with a barrier of under 15 meV between them count as one.", "The undoped values hang on the gap, and the coefficient above all on the assumption that electrons and holes have the same relaxation time. At 900 K the two sets disagree even in its sign, so the bands alone don't settle it.", "A null Seebeck coefficient at one doping is where the Fermi level would lie over 0.5 eV beyond the gap, which wasn't calculated."]}, "run_times": {"this_property": ["r²SCAN single point, 2 runs (8 atoms): 11 s (45 k-points) and 24 s (192 k-points) on 4 vCPUs (AMD EPYC).", "r²SCAN single point with band energies, 2 runs (8 atoms, 108 k-points): 13 s (bands at 8 k-points) and 43 s (bands at 95 k-points) on 4 vCPUs (AMD EPYC).", "r²SCAN+SOC single point with band energies, 4 runs (8 atoms, 96 k-points): from 16 s (bands at 14 k-points) to 45 s (bands at 74 k-points) on 16 vCPUs (AMD EPYC), summing to 1.8 min.", "BoltzTraP2, band interpolation and Boltzmann transport (8 atoms, 6 bands, 146 irreducible k-points): 9 s on 4 vCPUs (AMD EPYC).", "BoltzTraP2, band interpolation and search for valleys (8 atoms, 6 bands, 146 irreducible k-points): 8 s on 4 vCPUs (AMD EPYC).", "Together these used 35 vCPU-minutes."]}}